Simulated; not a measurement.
{"formula": "FeGaAl", "space_group": "Pmmm", "property": "plasma frequency and Fermi velocity", "method": {"name": "r²SCAN", "program": "The DFT code and BoltzTraP2 26.3.1", "known_error": "In our tests on 28 metals, its plasma frequencies missed the measured ones by 13% in the median and were mostly too high, most of all in the magnets Fe and FeSn, at 1.7 and 2.6 times the measured."}, "notes": ["BoltzTraP2 interpolated the bands from 13893 irreducible k-points. The sums over the Fermi surface are at 300 K, without spin–orbit coupling. The plasma frequency is Drude's, unscreened. All electrons are taken to have one mean free path λ, which isn't calculated. Correlations that make electrons heavier are left out.", "These are the figures of the magnetic order that is given, and can change much with that order.", "The remaining notes are on the crystal's structure and ground state.", "r²SCAN puts the magnetic metals Cr, Fe and Co too low in energy beside many of their compounds, so one that has been made can seem unstable, most of all where that element is among its competing phases.", "r²SCAN can give a metal moments that are too large, or that the real one lacks, and can choose the wrong order."], "values": {"plasma_frequency_eV": 1.89, "rms_fermi_velocity_1e5_m_per_s": 5.17, "resistivity_times_mean_free_path_1e-16_ohm_m2": 76.4, "lowest_plasma_frequency_eV": 1.32, "highest_plasma_frequency_eV": 2.16, "resistivity_times_mean_free_path_along_best_axis_1e-16_ohm_m2": 61.3, "resistivity_times_mean_free_path_along_worst_axis_1e-16_ohm_m2": 117}, "structure": {"cell": {"a": 2.6, "b": 4.206, "c": 4.24}, "sites": [["Fe", "1a", 0, 0, 0], ["Ga", "1f", 0.5, 0.5, 0], ["Al", "1d", 0.5, 0, 0.5]], "relaxed_in": "r²SCAN", "starting_structure": "a calculated one from the Alexandria database"}, "ground_state": {"method": "r²SCAN", "program": "dft", "energy_above_hull_meV_per_atom": 12, "magnetic_order": "antiferromagnetic"}, "notes_on_the_results": {"notes": ["The plasma frequency is 2.16 eV along c, 2.08 along b and 1.32 along a, with a root mean square of 1.89. On their own k-mesh, these sums have 0.079 states per eV and atom at the Fermi level.", "The resistivity times λ is 61.3 × 10⁻¹⁶ Ω m² along c, 69.5 along b and 117 along a, with a harmonic mean of 76.4."]}, "run_times": {"this_property": ["r²SCAN single point with band energies, 27 runs (6 atoms, 400 k-points, spin-polarised): from 7 s (bands at 139 k-points) to 22 s (bands at 1,263 k-points) on 16 vCPUs, summing to 7.2 min.", "BoltzTraP2, band interpolation and Boltzmann transport, 4 runs (6 atoms, 8 bands): from 6 s (139 irreducible k-points) to 41 s (2,394 irreducible k-points) on 4 vCPUs (AMD EPYC), summing to 61 s.", "BoltzTraP2, band interpolation and Boltzmann transport, 2 runs (6 atoms, 8 bands): 3.0 min (6,758 irreducible k-points) and 14 min (13,893 irreducible k-points) on 32 vCPUs.", "Together these used 11 vCPU-hours."]}}